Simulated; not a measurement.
{"formula": "ZrC", "space_group": "Fm-3m", "property": "sound speeds, the Debye temperature, and rough estimates of the thermal conductivity", "method": {"name": "Christoffel's equation for sound, starting from the crystal as relaxed in PBEsol", "program": "dft", "run_in": "PBEsol", "by_quantity": ["Debye temperature, longitudinal speed of sound, transverse speed of sound: PBEsol, from the elastic constants"], "in_general": "The elastic constants, from strained cells in the ground state's own method, give the speeds and the Debye temperature. Cahill's model gives the conductivity of a glass, and Slack's formula a rough one for the crystal, with no scattering calculated and the anharmonicity guessed from Poisson's ratio. In our test on 51 measured crystals, with r²SCAN's elastic constants, Slack's was typically off by a factor of 2.6, either way. The ground state's own program gives the stresses. Our own scripts fit the elastic constants to them, and apply the published formulas."}, "values": {"longitudinal_sound_speed_of_a_polycrystal_in_km/s": 8.3, "shear_sound_speed_of_a_polycrystal_in_km/s": 5.03, "Debye_mean_of_the_sound_speeds_in_km/s": 5.55, "highest_sound_speed_in_any_direction_in_km/s": 8.61, "lowest_sound_speed_in_any_direction_in_km/s": 4.8, "acoustic_impedance_of_a_polycrystal_in_MRayl": 55.9, "Debye_temperature_from_the_elastic_constants_in_K": 708, "least_lattice_thermal_conductivity_at_300_K_by_Cahill's_model_in_W/(m_K)": 1.4, "lattice_thermal_conductivity_at_300_K_by_Slack's_formula_in_W/(m_K)": null}, "structure": {"cell": {"a": 4.669}, "sites": [["Zr", "4a", 0, 0, 0], ["C", "4b", 0.5, 0.5, 0.5]], "relaxed_in": "PBEsol", "starting_structure": "a measured one from the Crystallography Open Database"}, "notes_on_the_results": {"notes": ["Sound, from the elastic constants by the DFT code's PBEsol: in a polycrystal 8.30 km/s lengthwise and 5.03 in shear, from a bulk modulus of 237 GPa, a shear modulus of 171 GPa and a density of 6.74 g/cm³. Its acoustic impedance is 55.9 MRayl.", "The three waves' speeds in km/s are 8.61, 4.80 and 4.80 along a. Over all directions they range from 4.80 to 8.61.", "Debye temperature: 708 K, from a mean speed of 5.55 km/s, which is over the single crystal's directions and weights the slowest waves most.", "Cahill's model gives 1.40 W/(m K) at 300 K for the conductivity that its lattice would have as a glass, which is roughly the least that it could have.", "In PBEsol it is a metal, whose electrons carry and scatter heat, so Slack's estimate is left out."]}, "run_times": {"this_calculation": ["PBEsol relaxation in a fixed cell for the elastic constants, 2 runs (2 atoms, 25×25×25 k-mesh, 1 step): 3 s each on 16 vCPUs (Intel Xeon)."]}}